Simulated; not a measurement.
{"formula": "BaGaSb", "space_group": "P3m1", "property": "spontaneous polarisation and its reversal", "method": {"name": "r²SCAN+rVV10, with a search for a non-polar structure from which the Berry phase could be followed, at 0 K", "program": "The DFT code, with our own scripts for that search", "known_error": "In our tests on eight crystals a second program repeated the reference's energy within about 4 meV per atom, but those references all had sound paths to their crystals, and lay less than 200 meV per atom above them."}, "notes": ["The reference was relaxed with its symmetry held, and is given with its own axes, origin and order of sites.", "The search went on to far references, which take a large shear, or a shift of over 1.2 Å for some atom or 0.56 Å as a root mean square.", "References were sought only in the crystal's primitive cell. An antipolar order that needs a larger cell wasn't tried, and could lie far lower, even below the crystal.", "The values leave out spin–orbit coupling."], "caution": "Some of these results are doubtful; see the notes after them.", "values": {"spontaneous_polarisation_μC_per_cm2": null, "switching_barrier_upper_bound_meV_per_atom": null, "polar_well_depth_upper_bound_meV_per_atom": null, "ideal_switching_field_upper_bound_MV_per_cm": null, "reference_energy_above_the_crystal_meV_per_atom": 113, "reference_structure": {"space_group": "P-6m2", "cell": {"a": 4.834, "c": 4.719}, "sites": [["Ba", "1a", 0, 0, 0], ["Ga", "1d", "1/3", "2/3", 0.5], ["Sb", "1f", "2/3", "1/3", 0.5]]}}, "structure": {"cell": {"a": 4.557, "c": 5.302}, "sites": [["Ba", "1a", 0, 0, 0], ["Ga", "1b", "1/3", "2/3", 0.3628], ["Sb", "1c", "2/3", "1/3", 0.5585]], "relaxed_in": "r²SCAN+rVV10", "starting_structure": "a calculated one from the Alexandria database"}, "ground_state": {"method": "r²SCAN+rVV10", "program": "dft", "energy_above_hull_meV_per_atom": 60, "magnetic_order": "none"}, "notes_on_the_results": {"notes": ["No polarisation or barrier is given. The reference is a non-polar structure halfway to the reversed crystal, but it has no gap, or one under 0.15 eV, in r²SCAN+rVV10 (whose gaps are usually too narrow). Each atom is taken straight to a nearby place of its kind in the reversed copy, so routes on which a group turns far, and most on which layers slide, aren't tried.", "With no path to it, a reference this high says little of how firmly the crystal is polar, and no depth is given for the polar well.", "A far one, in space group P2/m, lies 404 meV per atom above the crystal. It gives no polarisation, since it has no gap, or one under 0.15 eV, in r²SCAN+rVV10 (whose gaps are usually too narrow).", "The remaining notes are on the crystal's structure and ground state.", "In r²SCAN+rVV10, a gap as narrow as this crystal's is often half the real one, or less."]}, "run_times": {"this_property": ["r²SCAN+rVV10 relaxation, 3 runs (3 atoms): from 7 s (8×8×8 k-mesh, 4 steps) to 27 s (192 k-points, 12 steps) on 4 vCPUs (AMD EPYC), summing to 46 s.", "r²SCAN+rVV10 relaxation, 3 runs (3 atoms): from 12 s (392 k-points, 7 steps) to 47 s (2,016 k-points, 9 steps) on 16 vCPUs (AMD EPYC), summing to 72 s.", "Together these used 22 vCPU-minutes."]}}